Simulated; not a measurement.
{"material": "bilayer NaI(H₂O)₂", "family": "bilayers of layered halides, oxides and other crystals", "design": {"layer": "NaI(H2O)2"}, "joint": "bilayer NaI(H₂O)₂", "method": "Two layers in vacuum, at 0 K, with their atoms and lattice relaxed in r²SCAN+rVV10 (PAW, 500 eV, and 700 eV for the lattice). They are also pressed up to 1.2 Å closer and relaxed again, and the lower minimum is kept. Stiffnesses are those between the layers' centres of mass, with each plane of atoms free to move as a whole, and that for shear is the mean of two directions. The parted layers keep the joint's lattice. Where a crystal has two unlike gaps that alternate, only one is calculated. Band gaps are found on a k-mesh, where any spin–orbit shift is r²SCAN's, and any shift to HSE06 is interpolated from a mesh that may be coarser. Energies and forces have no spin–orbit coupling or dipole correction. No other stacking, magnetic order or charge-density wave is sought.", "check_against_measurements": {"summary": "The gap was compared with those of 43 bulk crystals (Crystallography Open Database), 36 of them with halogens outermost. On the 40 that gave a value it was 0.02 Å too wide on average, and 0.11 Å off in a change between two of them, against 1.0 Å for predicting none. Only three had gaps under 2 Å, which came out about 0.16 Å too narrow, and without them the error is 0.09 Å against 0.46. All but one had at most 8 atoms in a layer's cell, as only half of the list does. The comparison leaves out hydroxides, which are unchecked, and five layers with pnictogens outermost that had been compared earlier, one of which was 1.1 Å wider than its bulk crystal. The stiffnesses were compared with 13 crystals' each, nearly all from a bulk crystal's elastic constants or vibrations, which needn't be a bilayer's. A change in the shear stiffness was off by a factor of 2.3, against 2.7 for predicting none, and one in the normal stiffness by a factor of 2.6, which is no better than predicting none. Without that same pnictogen the factors are 1.5 and 1.9. The work of separation is unchecked.", "properties": {"gap between the layers": {"bar": "met", "least_change_taken_as_resolved": "0.35 Å"}}, "failed": {"normal stiffness": "an error in a change of 0.96 in the logarithm, against a bar of 0.25 and 0.88 for predicting no change"}}, "start": "The layers began as they lie in a measured crystal, of space group 2 (the Crystallography Open Database's entry 7202888; Nelyubina et al., CrystEngComm, 2007). Their gap began at 2.16 Å. Once relaxed, they were pressed 1.1 Å closer and relaxed again, which led to the same energy, within 0.002 J/m².", "spins": "The calculation has no spin polarisation.", "k_mesh": [10, 9], "values": {"normal_stiffness_GPa_per_nm": 54.5, "breathing_mode_per_cm": 36.2, "breathing_mode_share_of_rigid_motion": 0.59, "shear_stiffness_GPa_per_nm": 16.9, "shear_modes_per_cm": [21.3, 24.5], "gap_between_outermost_nuclei_angstrom": 2.008, "nearest_atoms": "I–H", "nearest_distance_angstrom": 2.63, "work_of_separation_J_per_m2": 0.349, "rigid_pull_angstrom_and_J_per_m2": [[-0.359, 0.0955], [-0.179, 0.0193], [0.001, 0.0], [0.181, 0.0131], [0.361, 0.043], [0.541, 0.08], [0.721, 0.1183], [0.901, 0.1547], [1.081, 0.1877]], "one_layer_as_it_lies_in_the_joint": {"method": "HSE06 plus r²SCAN's spin–orbit shift", "band_gap_eV": 4.52}, "bilayer": {"method": "HSE06 plus r²SCAN's spin–orbit shift", "band_gap_eV": 4.68}}, "structure_before_relaxing": {"lattice_angstrom": [[5.957, 0.0, 0.0], [-2.9653, 6.45, 0.0], [0.0, 0.0, 25.92]], "symbols": ["Na", "O", "O", "I", "Na", "O", "I", "O", "H", "H", "H", "H", "H", "H", "H", "H", "Na", "O", "O", "I", "Na", "O", "I", "O", "H", "H", "H", "H", "H", "H", "H", "H"], "positions_angstrom": [[2.99, 4.198, 9.915], [4.065, 2.456, 11.133], [0.98, 3.959, 11.139], [1.536, 6.387, 8.046], [0.002, 2.252, 9.68], [-1.074, 3.994, 8.462], [1.456, 0.063, 11.549], [2.012, 2.491, 8.456], [3.562, 1.814, 11.252], [4.269, 2.688, 11.866], [0.889, 3.571, 11.878], [0.48, 4.66, 11.164], [-1.277, 3.762, 7.73], [-0.57, 4.636, 8.343], [2.103, 2.879, 7.717], [2.512, 1.79, 8.432], [1.036, 0.84, 16.24], [-0.853, 5.548, 17.458], [4.984, 0.601, 17.464], [-0.418, 3.029, 14.371], [1.04, 5.343, 16.005], [2.93, 0.635, 14.787], [2.494, 3.154, 17.874], [3.05, 5.582, 14.781], [-1.357, 4.906, 17.577], [-0.65, 5.78, 18.19], [4.893, 0.213, 18.203], [4.483, 1.302, 17.488], [2.727, 0.404, 14.054], [3.433, 1.278, 14.668], [3.141, 5.97, 14.042], [3.55, 4.881, 14.756]], "layer": [0, 0, 0, 0, 0, 0, 0, 0, 0, 0, 0, 0, 0, 0, 0, 0, 1, 1, 1, 1, 1, 1, 1, 1, 1, 1, 1, 1, 1, 1, 1, 1]}, "structure": {"lattice_angstrom": [[5.8607, 0.018, 0.0], [-2.8969, 6.1453, 0.0], [0.0, 0.0, 25.92]], "symbols": ["Na", "O", "O", "I", "Na", "O", "I", "O", "H", "H", "H", "H", "H", "H", "H", "H", "Na", "O", "O", "I", "Na", "O", "I", "O", "H", "H", "H", "H", "H", "H", "H", "H"], "positions_angstrom": [[2.972, 4.083, 9.81], [4.024, 2.371, 11.052], [1.018, 3.776, 11.067], [1.584, 6.134, 7.777], [0.034, 2.091, 9.646], [-0.971, 3.848, 8.393], [1.436, 0.059, 11.607], [2.011, 2.416, 8.369], [3.41, 1.624, 11.178], [4.346, 2.578, 11.948], [1.031, 3.385, 11.955], [0.415, 4.538, 11.165], [-1.271, 3.616, 7.508], [-0.369, 4.61, 8.258], [1.795, 2.815, 7.518], [2.59, 1.654, 8.164], [0.997, 0.862, 16.273], [-0.895, 5.25, 17.526], [4.881, 0.555, 17.55], [-0.405, 2.894, 14.312], [1.024, 5.034, 16.109], [2.868, 0.6, 14.867], [2.411, 2.982, 18.142], [2.977, 5.341, 14.852], [-1.496, 4.489, 17.661], [-0.595, 5.483, 18.411], [5.097, 0.156, 18.401], [4.302, 1.317, 17.755], [2.546, 0.393, 13.971], [3.482, 1.347, 14.741], [2.964, 5.731, 13.964], [3.58, 4.578, 14.754]], "layer": [0, 0, 0, 0, 0, 0, 0, 0, 0, 0, 0, 0, 0, 0, 0, 0, 1, 1, 1, 1, 1, 1, 1, 1, 1, 1, 1, 1, 1, 1, 1, 1]}, "run_times": ["r²SCAN+rVV10 relaxation of the lattice in the DFT code, 3 runs (32 atoms): 78 to 1,890 s each on 16 vCPUs (AMD EPYC, Intel Xeon).", "r²SCAN+rVV10 relaxation, 3 runs (16 to 32 atoms): 79 to 605 s each on 16 vCPUs (AMD EPYC).", "r²SCAN+rVV10 single points, 22 runs (32 atoms): 52 to 443 s each on 16 vCPUs (AMD EPYC, Intel Xeon).", "r²SCAN+rVV10 band edges, 4 runs (16 to 32 atoms): 10 to 29 s each on 16 vCPUs (AMD EPYC, Intel Xeon).", "r²SCAN spin–orbit band edges, 2 runs (16 to 32 atoms): 39 to 140 s each on 60 vCPUs (AMD EPYC).", "HSE06 band edges, 2 runs (16 to 32 atoms): 33 to 249 s each on 16 vCPUs (AMD EPYC, Intel Xeon)."]}